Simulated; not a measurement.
{"formula": "Ba3Ca4Sn4", "space_group": "Immm", "property": "spin–orbit splittings at the band edges", "method": {"name": "r²SCAN with spin–orbit coupling", "program": "dft", "known_error": "In our tests on 11 semiconductors with no atom heavier than tellurium, r²SCAN's split-off energies were typically 5% under the measured ones (in Carrier and Wei, arXiv:cond-mat/0403409), while its gaps are usually too narrow, and its spin splittings have had only one test against measurement (Sakano et al., arXiv:1205.3005)."}, "notes": ["The bands, and so the gap, were made self-consistent with spin–orbit coupling, with no atom moved.", "The crystal has an inversion, which with time reversal keeps every level twofold, so no band's spins are split.", "Coordinates of k are in the reciprocal axes of the conventional cell."], "caution": "The crystal's structure or ground state is in some doubt; see the notes after the results.", "structure": {"cell": {"a": 5.335, "b": 8.456, "c": 17.888}, "sites": [["Ba", "2a", 0, 0, 0], ["Ba", "4j", 0.5, 0, 0.3899], ["Ca", "8l", 0, 0.2907, 0.326], ["Sn", "4h", 0, 0.1799, 0.5], ["Sn", "4i", 0, 0, 0.2109]], "relaxed_in": "r²SCAN", "starting_structure": "a calculated one from the Alexandria database"}, "values": {"r²SCAN_gap_without_the_coupling_eV": 0.28, "r²SCAN_gap_with_the_coupling_eV": 0.24, "valence_top_at": "zone-boundary point k = (0, 0.5, 0.5)", "conduction_bottom_at": "zone-boundary point k = (0, 0, 1)", "valence_spin_splitting_meV": 0, "valence_spin_splitting_coefficient_α_eV_Å": 0, "conduction_spin_splitting_meV": 0, "conduction_spin_splitting_coefficient_α_eV_Å": 0}, "ground_state": {"method": "r²SCAN", "program": "dft", "energy_above_hull_meV_per_atom": 12, "magnetic_order": "none"}, "notes_on_the_results": {"notes": ["Without the coupling, neither edge is a threefold level that lies clear of the other bands, so no split-off energy is given.", "The remaining notes are on the crystal's structure and ground state.", "In r²SCAN, a gap as narrow as this crystal's is often half the real one, or less."]}, "run_times": {"this_property": ["r²SCAN+SOC single point with band energies (11 atoms, 48 k-points, with a search for the band edges over many further k-points): 29 s on 16 vCPUs (AMD EPYC)."]}}